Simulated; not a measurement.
{"formula": "Ca4Ni3CoSi8O24", "space_group": "P2", "property": "electric field gradients and quadrupole couplings", "method": {"name": "r²SCAN+U (U = 2.4 eV on Ni and 2.3 eV on Co)", "program": "our DFT code", "known_error": "In our tests on 74 crystals, none a known magnet or with a U, 83 quadrupole couplings lay typically 10% from the measured ones, but small ones can be far off, and in four salts with nearly degenerate d orbitals Fe's Mössbauer splittings were mostly 1.6 to 3 times too large."}, "notes": ["The gradients are for atoms at rest. Vzz is the tensor's principal value of largest size. A coupling is the size of eQVzz/h, for the isotope's tabulated quadrupole moment Q (Stone, IAEA, INDC(NDS)-0833, 2021). A site's number counts its element's sites in the structure's order.", "The gradients are those of the magnetic state, whose order, uneven filling of the orbitals or slight distortion can give a site a gradient or an asymmetry that the structure's symmetry forbids. Where it makes a site's atoms differ, the largest is given. An NQR line leaves out the hyperfine field of that order, which would split it.", "The remaining notes are on the crystal's structure and ground state.", "In our tests on oxides, the gap in r²SCAN with a U missed measured ones by 0.5 eV on average, and was about as often too wide as too narrow.", "r²SCAN+U can choose the wrong magnetic order, or give one to a crystal that really has none."], "caution": "Some of these results are doubtful; see the notes after them.", "structure": {"cell": {"a": 5.24, "b": 8.91, "c": 9.759, "beta": 105.36}, "sites": [["Ca", "1a", 0, 0, 0], ["Ca", "1b", 0, 0.9042, 0.5], ["Ca", "1c", 0.5, 0.4053, 0], ["Ca", "1d", 0.5, 0.5013, 0.5], ["Ni", "1a", 0, 0.6118, 0], ["Ni", "1b", 0, 0.2947, 0.5], ["Ni", "1c", 0.5, 0.7935, 0], ["Co", "1d", 0.5, 0.1123, 0.5], ["Si", "2e", 0.1915, 0.2967, 0.212], ["Si", "2e", 0.1911, 0.6091, 0.7131], ["Si", "2e", 0.3072, 0.1101, 0.7879], ["Si", "2e", 0.3088, 0.7946, 0.2864], ["O", "2e", 0.1071, 0.2217, 0.8525], ["O", "2e", 0.1089, 0.6827, 0.3509], ["O", "2e", 0.21, 0.454, 0.1385], ["O", "2e", 0.2107, 0.4518, 0.6396], ["O", "2e", 0.2186, 0.1161, 0.6174], ["O", "2e", 0.2232, 0.789, 0.1157], ["O", "2e", 0.2756, 0.292, 0.3827], ["O", "2e", 0.2768, 0.6157, 0.8838], ["O", "2e", 0.2902, 0.9519, 0.3597], ["O", "2e", 0.2905, 0.9523, 0.8613], ["O", "2e", 0.3935, 0.1848, 0.1491], ["O", "2e", 0.3912, 0.7213, 0.6491]], "relaxed_in": "r²SCAN+U (U = 2.4 eV on Ni and 2.3 eV on Co)", "starting_structure": "a calculated one from the Materials Project"}, "values": {"sites": {"Ca1": {"Vzz_1e21_V_per_m2": 4.17, "asymmetry": 0.76, "isotope": "43Ca", "quadrupole_coupling_size_MHz": 4.11, "highest_NQR_line_MHz": 0.827}, "Ca2": {"Vzz_1e21_V_per_m2": 3.93, "asymmetry": 0.74, "isotope": "43Ca", "quadrupole_coupling_size_MHz": 3.88, "highest_NQR_line_MHz": 0.782}, "Ca3": {"Vzz_1e21_V_per_m2": 4.11, "asymmetry": 0.77, "isotope": "43Ca", "quadrupole_coupling_size_MHz": 4.05, "highest_NQR_line_MHz": 0.813}, "Ca4": {"Vzz_1e21_V_per_m2": 3.88, "asymmetry": 0.77, "isotope": "43Ca", "quadrupole_coupling_size_MHz": 3.83, "highest_NQR_line_MHz": 0.768}, "Ni1": {"Vzz_1e21_V_per_m2": -0.55, "asymmetry": 0.17, "isotope": "61Ni", "quadrupole_coupling_size_MHz": 2.16, "highest_NQR_line_MHz": 1.09}, "Ni2": {"Vzz_1e21_V_per_m2": -0.58, "asymmetry": 0.18, "isotope": "61Ni", "quadrupole_coupling_size_MHz": 2.27, "highest_NQR_line_MHz": 1.14}, "Ni3": {"Vzz_1e21_V_per_m2": -0.94, "asymmetry": 0.11, "isotope": "61Ni", "quadrupole_coupling_size_MHz": 3.68, "highest_NQR_line_MHz": 1.85}, "Co": {"Vzz_1e21_V_per_m2": 10.1, "asymmetry": 0.47, "Vzz_axis": "at 52° to its shortest bond (to O)", "isotope": "59Co", "quadrupole_coupling_size_MHz": 103, "highest_NQR_line_MHz": 21.5}, "Si1": {"Vzz_1e21_V_per_m2": -4.45, "asymmetry": 0.52}, "Si2": {"Vzz_1e21_V_per_m2": -4.55, "asymmetry": 0.49}, "Si3": {"Vzz_1e21_V_per_m2": -4.49, "asymmetry": 0.51}, "Si4": {"Vzz_1e21_V_per_m2": -4.51, "asymmetry": 0.51}, "O1": {"Vzz_1e21_V_per_m2": 7.78, "asymmetry": 0.23, "isotope": "17O", "quadrupole_coupling_size_MHz": 4.81, "highest_NQR_line_MHz": 1.43}, "O2": {"Vzz_1e21_V_per_m2": 7.77, "asymmetry": 0.25, "isotope": "17O", "quadrupole_coupling_size_MHz": 4.81, "highest_NQR_line_MHz": 1.43}, "O3": {"Vzz_1e21_V_per_m2": 5.98, "asymmetry": 0.12, "isotope": "17O", "quadrupole_coupling_size_MHz": 3.7, "highest_NQR_line_MHz": 1.11}, "O4": {"Vzz_1e21_V_per_m2": 6.02, "asymmetry": 0.11, "isotope": "17O", "quadrupole_coupling_size_MHz": 3.73, "highest_NQR_line_MHz": 1.11}, "O5": {"Vzz_1e21_V_per_m2": 4.96, "asymmetry": 0.52, "isotope": "17O", "quadrupole_coupling_size_MHz": 3.07, "highest_NQR_line_MHz": 0.88}, "O6": {"Vzz_1e21_V_per_m2": 4.95, "asymmetry": 0.61, "isotope": "17O", "quadrupole_coupling_size_MHz": 3.07, "highest_NQR_line_MHz": 0.865}, "O7": {"Vzz_1e21_V_per_m2": 4.94, "asymmetry": 0.47, "isotope": "17O", "quadrupole_coupling_size_MHz": 3.06, "highest_NQR_line_MHz": 0.882}, "O8": {"Vzz_1e21_V_per_m2": 5.0, "asymmetry": 0.59, "isotope": "17O", "quadrupole_coupling_size_MHz": 3.1, "highest_NQR_line_MHz": 0.876}, "O9": {"Vzz_1e21_V_per_m2": 5.66, "asymmetry": 0.16, "isotope": "17O", "quadrupole_coupling_size_MHz": 3.5, "highest_NQR_line_MHz": 1.04}, "O10": {"Vzz_1e21_V_per_m2": 6.03, "asymmetry": 0.11, "isotope": "17O", "quadrupole_coupling_size_MHz": 3.73, "highest_NQR_line_MHz": 1.12}, "O11": {"Vzz_1e21_V_per_m2": 7.86, "asymmetry": 0.22, "isotope": "17O", "quadrupole_coupling_size_MHz": 4.86, "highest_NQR_line_MHz": 1.45}, "O12": {"Vzz_1e21_V_per_m2": 7.76, "asymmetry": 0.25, "isotope": "17O", "quadrupole_coupling_size_MHz": 4.8, "highest_NQR_line_MHz": 1.42}}}, "ground_state": {"method": "r²SCAN+U", "program": "our DFT code", "energy_above_hull_meV_per_atom": 0, "magnetic_order": "ferrimagnetic"}, "notes_on_the_results": {"notes": ["By Löwdin's projections, Co's d orbitals hold 7.21 electrons, and dxy + dx²−y² − (dxz + dyz)/2 − dz² is +0.36, with z along the axis of Vzz. These counts move charge from anions to cations, so they compare only between sites with like neighbours, and to about 0.03 electron. A positive imbalance makes Vzz more positive, but uneven p orbitals, which aren't counted, often outweigh it.", "The gradient at Ni1, Ni2 and Ni3 is less sure than the known error says. In our repeats of gradients over 0.3 × 10²¹ V/m² that passed our other checks, our DFT code's and VASP's sizes differed by over a quarter at 17 of 48 sites of Ni and 12 of 44 of Ir, against 4% of all others.", "The remaining notes are on the crystal's structure and ground state.", "The electrons with a U may settle in several states, and this is the lowest that a search found in this cell."]}, "run_times": {"this_property": ["Our DFT code, r²SCAN+U single point with electric field gradients (40 atoms, 112 k-points, spin-polarised): 2.7 min on 16 vCPUs (AMD EPYC).", "Our DFT code, r²SCAN+U single point (40 atoms, 112 k-points, spin-polarised): 2.7 min on 16 vCPUs (AMD EPYC).", "Together these used 87 vCPU-minutes."]}}